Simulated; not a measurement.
{"series": "On chlorinated monoclinic HfO₂(-111), with 9.2 Cl per nm², one Hf atom takes one tfac after another", "what_changes": "their number", "about": "These values are gathered from the members' own records, and the series may have further members that aren't given here. A pair of members is compared in the methods that have both. The methods disagree on it if two put it in opposite orders, each by more than any stated margin, and it's otherwise too close to tell if one is within that margin. Signs are counted likewise. A percentage is null where the mean size is within the margin. Agreement between methods doesn't show that they're right.", "quantities": [{"quantity": "the energy to take up the last ligand from its acid, in eV", "methods_and_checks": ["A model of a step in thermal atomic layer etching. Materials and reagents are varied systematically, so this pair needn't be a known or workable etch. Each value is the energy of its equation's right side less the left, so a large positive one is a very unfavourable step. What isn't in square brackets is a gas. Each gas is the one written molecule, though some would condense or form dimers, as those of Al and Ga do strongly. Plane-wave PAW DFT, with no zero-point terms. Learned potentials proposed the structures, r²SCAN+rVV10 converged them, and any other method is a single point on those. RPBE has no dispersion term, so can put a state that dispersion binds, as it does a large adsorbed molecule, far too high. This sort missed our check against the temperatures at which chlorosilanes and TiCl₄ begin to etch fluoride powders, which tests only an order. Over 17 cases, the energy of an atom's whole removal from one flat face in r²SCAN+rVV10 put 28 of 38 like pairs (74%) in the measured order, where the mark was 75% and chance gives 50%. Those cases rest on seven slabs, and no other ligand or sort of surface was tested. With two or more ligands on the atom, one search alone can miss a far lower form. "], "members": [{"member": "1", "note": "[surface] + Htfac → [Hf with 1 tfac] + HCl. It starts from a rebuilt surface, 0.76 eV below the prepared one in r²SCAN+rVV10, in which the Hf atom has already come out onto the surface, 3.2 Å from its site, and has 5 Cl and 1 O as neighbours. Some O and Cl have also changed sites. tfac is trifluoroacetylacetonate. Its own record lists a doubt.", "r²SCAN+rVV10": -0.41, "HSE06-D3(BJ)": -0.31, "rev-vdW-DF2": -0.29, "RPBE": 0.28, "ωB97M-V": -0.57}, {"member": "2", "note": "[Hf with 1 tfac] + Htfac → [Hf with 2 tfac] + HCl. It starts from a rebuilt surface, 0.76 eV below the prepared one in r²SCAN+rVV10, in which the Hf atom has already come out onto the surface, 3.2 Å from its site, and has 5 Cl and 1 O as neighbours. Some O and Cl have also changed sites. With 2 tfac, 1 of the surface's own O has changed site. That state's energy includes this, on which the methods can differ much. With 2 tfac, the Hf atom has moved 2.0 Å from its place in the rebuilt surface. tfac is trifluoroacetylacetonate. Its own record lists a doubt.", "r²SCAN+rVV10": -0.23, "HSE06-D3(BJ)": -0.17, "rev-vdW-DF2": -0.07, "RPBE": 1.2, "ωB97M-V": -0.41}, {"member": "3", "note": "[Hf with 2 tfac] + Htfac → [Hf with 3 tfac] + HCl. It starts from a rebuilt surface, 0.76 eV below the prepared one in r²SCAN+rVV10, in which the Hf atom has already come out onto the surface, 3.2 Å from its site, and has 5 Cl and 1 O as neighbours. Some O and Cl have also changed sites. With 2 tfac, 1 of the surface's own O has changed site. That state's energy includes this, on which the methods can differ much. With 2 tfac, the Hf atom has moved 2.0 Å from its place in the rebuilt surface. With 3 tfac, 1 of the surface's own O has changed site. That state's energy includes this, on which the methods can differ much. With 3 tfac, the Hf atom has moved 2.1 Å from its place in the rebuilt surface. tfac is trifluoroacetylacetonate. Its own record lists a doubt.", "r²SCAN+rVV10": -0.17, "HSE06-D3(BJ)": 0.14, "rev-vdW-DF2": 0.11, "RPBE": 1.68}, {"member": "4", "note": "[Hf with 3 tfac] + Htfac → [Hf with 4 tfac] + HCl. It starts from a rebuilt surface, 0.76 eV below the prepared one in r²SCAN+rVV10, in which the Hf atom has already come out onto the surface, 3.2 Å from its site, and has 5 Cl and 1 O as neighbours. Some O and Cl have also changed sites. With 3 tfac, 1 of the surface's own O has changed site. That state's energy includes this, on which the methods can differ much. With 3 tfac, the Hf atom has moved 2.1 Å from its place in the rebuilt surface. With 4 tfac, 1 of the surface's own O has changed site. That state's energy includes this, on which the methods can differ much. With 4 tfac, the Hf atom has moved 3.4 Å from its place in the rebuilt surface, and is already partly removed. tfac is trifluoroacetylacetonate. Its own record lists a doubt.", "r²SCAN+rVV10": 0.08, "HSE06-D3(BJ)": 0.15, "rev-vdW-DF2": -0.2, "RPBE": -1.67, "ωB97M-V": 0.14}]}, {"quantity": "the energy for the atom to leave with its ligands, in eV", "methods_and_checks": ["A model of a step in thermal atomic layer etching. Materials and reagents are varied systematically, so this pair needn't be a known or workable etch. Each value is the energy of its equation's right side less the left, so a large positive one is a very unfavourable step. What isn't in square brackets is a gas. Each gas is the one written molecule, though some would condense or form dimers, as those of Al and Ga do strongly. Plane-wave PAW DFT, with no zero-point terms. Learned potentials proposed the structures, r²SCAN+rVV10 converged them, and any other method is a single point on those. RPBE has no dispersion term, so can put a state that dispersion binds, as it does a large adsorbed molecule, far too high. This sort missed our check against the temperatures at which chlorosilanes and TiCl₄ begin to etch fluoride powders, which tests only an order. Over 17 cases, the energy of an atom's whole removal from one flat face in r²SCAN+rVV10 put 28 of 38 like pairs (74%) in the measured order, where the mark was 75% and chance gives 50%. Those cases rest on seven slabs, and no other ligand or sort of surface was tested. With two or more ligands on the atom, one search alone can miss a far lower form. "], "members": [{"member": "1", "note": "[Hf with 1 tfac] → [vacancy] + HfCl₃(tfac). It starts from a rebuilt surface, 0.76 eV below the prepared one in r²SCAN+rVV10, in which the Hf atom has already come out onto the surface, 3.2 Å from its site, and has 5 Cl and 1 O as neighbours. Some O and Cl have also changed sites. Around the vacancy, 1 of the surface's own O has changed site. That state's energy includes this, on which the methods can differ much. Its own record lists a doubt.", "r²SCAN+rVV10": 2.39, "HSE06-D3(BJ)": 2.59, "rev-vdW-DF2": 1.93, "ωB97M-V": 2.69}, {"member": "2", "note": "[Hf with 2 tfac] → [vacancy] + HfCl₂(tfac)₂. It starts from a rebuilt surface, 0.76 eV below the prepared one in r²SCAN+rVV10, in which the Hf atom has already come out onto the surface, 3.2 Å from its site, and has 5 Cl and 1 O as neighbours. Some O and Cl have also changed sites. With 2 tfac, 1 of the surface's own O has changed site. That state's energy includes this, on which the methods can differ much. With 2 tfac, the Hf atom has moved 2.0 Å from its place in the rebuilt surface. Around the vacancy, 1 of the surface's own O has changed site. That state's energy includes this, on which the methods can differ much. Its own record lists a doubt.", "r²SCAN+rVV10": 2.0, "HSE06-D3(BJ)": 2.27, "rev-vdW-DF2": 1.49, "RPBE": -1.52, "ωB97M-V": 2.41}, {"member": "3", "note": "[Hf with 3 tfac] → [vacancy] + HfCl(tfac)₃. It starts from a rebuilt surface, 0.76 eV below the prepared one in r²SCAN+rVV10, in which the Hf atom has already come out onto the surface, 3.2 Å from its site, and has 5 Cl and 1 O as neighbours. Some O and Cl have also changed sites. With 3 tfac, 1 of the surface's own O has changed site. That state's energy includes this, on which the methods can differ much. With 3 tfac, the Hf atom has moved 2.1 Å from its place in the rebuilt surface. Around the vacancy, 1 of the surface's own O has changed site. That state's energy includes this, on which the methods can differ much. Its own record lists a doubt.", "r²SCAN+rVV10": 2.12, "HSE06-D3(BJ)": 2.14, "rev-vdW-DF2": 1.39, "RPBE": -2.86, "ωB97M-V": 2.43}, {"member": "4", "note": "[Hf with 4 tfac] → [vacancy] + Hf(tfac)₄. It starts from a rebuilt surface, 0.76 eV below the prepared one in r²SCAN+rVV10, in which the Hf atom has already come out onto the surface, 3.2 Å from its site, and has 5 Cl and 1 O as neighbours. Some O and Cl have also changed sites. With 4 tfac, 1 of the surface's own O has changed site. That state's energy includes this, on which the methods can differ much. With 4 tfac, the Hf atom has moved 3.4 Å from its place in the rebuilt surface, and is already partly removed. Around the vacancy, 1 of the surface's own O has changed site. That state's energy includes this, on which the methods can differ much. Its own record lists a doubt.", "r²SCAN+rVV10": 1.89, "HSE06-D3(BJ)": 2.01, "rev-vdW-DF2": 1.53, "RPBE": -0.68, "ωB97M-V": 2.05}]}, {"quantity": "the energy of the whole removal from this site, in eV", "methods_and_checks": ["A model of a step in thermal atomic layer etching. Materials and reagents are varied systematically, so this pair needn't be a known or workable etch. Each value is the energy of its equation's right side less the left, so a large positive one is a very unfavourable step. What isn't in square brackets is a gas. Each gas is the one written molecule, though some would condense or form dimers, as those of Al and Ga do strongly. Plane-wave PAW DFT, with no zero-point terms. Learned potentials proposed the structures, r²SCAN+rVV10 converged them, and any other method is a single point on those. RPBE has no dispersion term, so can put a state that dispersion binds, as it does a large adsorbed molecule, far too high. This sort missed our check against the temperatures at which chlorosilanes and TiCl₄ begin to etch fluoride powders, which tests only an order. Over 17 cases, the energy of an atom's whole removal from one flat face in r²SCAN+rVV10 put 28 of 38 like pairs (74%) in the measured order, where the mark was 75% and chance gives 50%. Those cases rest on seven slabs, and no other ligand or sort of surface was tested. With two or more ligands on the atom, one search alone can miss a far lower form. "], "members": [{"member": "1", "note": "[surface] + Htfac → [vacancy] + HfCl₃(tfac) + HCl. It starts from a rebuilt surface, 0.76 eV below the prepared one in r²SCAN+rVV10, in which the Hf atom has already come out onto the surface, 3.2 Å from its site, and has 5 Cl and 1 O as neighbours. Some O and Cl have also changed sites. Around the vacancy, 1 of the surface's own O has changed site. That state's energy includes this, on which the methods can differ much. Its own record lists a doubt.", "r²SCAN+rVV10": 1.98, "HSE06-D3(BJ)": 2.28, "rev-vdW-DF2": 1.65, "RPBE": 0.07, "ωB97M-V": 2.12}, {"member": "2", "note": "[surface] + 2 Htfac → [vacancy] + HfCl₂(tfac)₂ + 2 HCl. It starts from a rebuilt surface, 0.76 eV below the prepared one in r²SCAN+rVV10, in which the Hf atom has already come out onto the surface, 3.2 Å from its site, and has 5 Cl and 1 O as neighbours. Some O and Cl have also changed sites. Around the vacancy, 1 of the surface's own O has changed site. That state's energy includes this, on which the methods can differ much. Its own record lists a doubt.", "r²SCAN+rVV10": 1.36, "HSE06-D3(BJ)": 1.8, "rev-vdW-DF2": 1.13, "RPBE": -0.04, "ωB97M-V": 1.43}, {"member": "3", "note": "[surface] + 3 Htfac → [vacancy] + HfCl(tfac)₃ + 3 HCl. It starts from a rebuilt surface, 0.76 eV below the prepared one in r²SCAN+rVV10, in which the Hf atom has already come out onto the surface, 3.2 Å from its site, and has 5 Cl and 1 O as neighbours. Some O and Cl have also changed sites. Around the vacancy, 1 of the surface's own O has changed site. That state's energy includes this, on which the methods can differ much. Its own record lists a doubt.", "r²SCAN+rVV10": 1.31, "HSE06-D3(BJ)": 1.8, "rev-vdW-DF2": 1.14, "RPBE": 0.3, "ωB97M-V": 1.24}, {"member": "4", "note": "[surface] + 4 Htfac → [vacancy] + Hf(tfac)₄ + 4 HCl. It starts from a rebuilt surface, 0.76 eV below the prepared one in r²SCAN+rVV10, in which the Hf atom has already come out onto the surface, 3.2 Å from its site, and has 5 Cl and 1 O as neighbours. Some O and Cl have also changed sites. Around the vacancy, 1 of the surface's own O has changed site. That state's energy includes this, on which the methods can differ much. Its own record lists a doubt.", "r²SCAN+rVV10": 1.16, "HSE06-D3(BJ)": 1.82, "rev-vdW-DF2": 1.09, "RPBE": 0.8, "ωB97M-V": 1.0}], "agreement": {"margin": 0.03, "all methods but RPBE": {"on_each_member's_sign": {"agree": 4, "disagree": 0}, "on_each_pair's_order": {"agree": 3, "disagree": 0, "too_close_to_tell": 3}}, "all methods": {"on_each_member's_sign": {"agree": 3, "disagree": 1}, "on_each_pair's_order": {"agree": 1, "disagree": 5}}, "HSE06-D3(BJ) against r²SCAN+rVV10": {"on_each_member's_sign": {"agree": 4, "disagree": 0}, "on_each_pair's_order": {"agree": 3, "disagree": 0, "too_close_to_tell": 3}, "mean_difference": 0.472, "mean_absolute_difference_as_percent_of_the_mean_size": 32.5, "mean_absolute_difference_in_changes_between_members_as_percent_of_their_mean_size": 45.0}, "rev-vdW-DF2 against r²SCAN+rVV10": {"on_each_member's_sign": {"agree": 4, "disagree": 0}, "on_each_pair's_order": {"agree": 5, "disagree": 0, "too_close_to_tell": 1}, "mean_difference": -0.2, "mean_absolute_difference_as_percent_of_the_mean_size": 13.8, "mean_absolute_difference_in_changes_between_members_as_percent_of_their_mean_size": 33.5}, "ωB97M-V against r²SCAN+rVV10": {"on_each_member's_sign": {"agree": 4, "disagree": 0}, "on_each_pair's_order": {"agree": 6, "disagree": 0}, "mean_difference": -0.005, "mean_absolute_difference_as_percent_of_the_mean_size": 7.6, "mean_absolute_difference_in_changes_between_members_as_percent_of_their_mean_size": 41.4}, "RPBE against r²SCAN+rVV10": {"on_each_member's_sign": {"agree": 3, "disagree": 1}, "on_each_pair's_order": {"agree": 1, "disagree": 5}, "mean_difference": -1.17, "mean_absolute_difference_as_percent_of_the_mean_size": 80.6, "mean_absolute_difference_in_changes_between_members_as_percent_of_their_mean_size": 200.8}}}]}